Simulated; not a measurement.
{"fragment": "SiH3", "formula": "SiH3", "covered_by": "O*, 9 in the cell, or 8.0 a nm²", "face": "Mo(110)", "about": "Part of a network of reactions for the thermal atomic layer deposition of Mo on itself. The slab was cut from the crystal at rev-vdW-DF2's lattice (a = 3.149 Å), and is 6.7 Å thick, with its lowest 50% of atoms held. In rev-vdW-DF2's tests of this slab with Cl, CO and an adatom, a finer k-mesh than the energies' moved an energy of adsorption by up to 0.03 eV (1.5%), a wider cell (where the site was the same) by 0.02 eV (0.8%), and more held layers by 0.02 eV (0.9%), where the percentages are of those energies' mean size. ", "method": "Plane-wave PAW DFT in our DFT code. rev-vdW-DF2 made the structures and vibrations, from starts that learned potentials proposed, and r²SCAN+rVV10, optB88-vdW and RPBE are single points on those structures. optB88-vdW is close kin to rev-vdW-DF2, so their agreement shows little. RPBE has no dispersion, so it binds large fragments too weakly, to the slab and to each other. A star marks what is adsorbed. Energies are electronic, with no zero-point energy unless they say so. PET-MAD ran with D3 dispersion. The slab is Mo64, with its lowest 32 atoms held, in a cell of 1.12 nm² by 22.5 Å, with a dipole correction. Its k-mesh is 2×2 shifted for structures and 3×3 for energies, which are extrapolated from a Gaussian smearing of 0.2 eV. Each energy had a search for lower electronic states. rev-vdW-DF2's also tested for a magnet, and the other methods have spin only where it found one. In a bond or a structure the slab's atoms are marked (s) and the layer's (l), and z is from the slab's highest atom under the layer alone. Atoms count as bonded within 1.22 times the sum of their covalent radii plus 0.1 Å, and hollows of different stacking aren't told apart. Wavenumbers are with the slab held still, so by the reduced mass the stretch of a bond to one of its atoms is too low, by up to about half where that atom is much the lighter. The layer is held still too, so the stretch of a heavy atom's bond to one of its light atoms can be several times too low. The layer's copies are spectators, and whatever the equation names is added to them. Every structure has that same count, which stay whole on the slab but are arranged anew, and its energy is taken against the layer alone, as its own search arranged it, which needn't be the lowest way. What is added can squeeze the spectators into the rest of a small cell, which can cost more than on a wide face at this coverage. Only a metal atom that is added, bare or in a complex, may bond to spectators, and not if one of its ligands is their like. Any other bond to one counts as another species, and so as another step. Whether such a layer would form, or last at a process's temperature, isn't tested here.", "the_layer_alone_in_rev-vdW-DF2": {"copies_by_their_bonds": {"O to 3 Mo": 9}}, "known_errors": ["Against 9 binding energies of H, O and small molecules on Ru, Rh and Ir, derived from measurements, the mean absolute error was 0.33 eV (29% of the mean size) in rev-vdW-DF2, 0.49 (43%) in r²SCAN+rVV10, 0.33 (29%) in optB88-vdW and 0.29 (25%) in RPBE. In rev-vdW-DF2, all of them were too strong. RPBE's error is mostly that of NH₃ and two alkanes, which it binds too weakly or not at all. In rev-vdW-DF2, 7 differences between them of over 0.2 eV (0.61 on average) were 25% off, and 100% had the right sign. So rev-vdW-DF2 missed our pass mark (0.2 eV and 25%, with differences under 50% off and 85% right in sign). Trends between faces are barely tested. No measured case had a halogen, a precursor or a large ligand, or was on Mo or a compound.", "That check is of clean faces. Among spectators only two values were checked, water's binding among O on Ru and CO's barrier to burning among O on Rh (with 0.44 of a layer, against the measured 0.5), and the mean absolute error was 0.18 eV (20% of the mean size) in rev-vdW-DF2, 0.33 (37%) in r²SCAN+rVV10, 0.18 (21%) in optB88-vdW and 0.27 (30%) in RPBE. These are too few for a pass.", "A lower arrangement may exist. A fragment that is no step's reactant has seldom had such a start.", "Of 161 random states and tops on covered faces, a search twice as long from another seed found one lower by over 0.1 eV for 29 (18%), by 1.12 eV at most, and only a higher one for 25. It found one for 1 of the 2 that had none.", "In 14 random cases with no spin in the narrower cells, VASP's r²SCAN+rVV10 gave the saddles' heights over their two ends within 0.008 eV of this program's on average (1.0% of their mean size), and 0.04 eV at worst."], "search": "The learned potential PET-MAD relaxed 56 starts, and then 32 changes to the lowest. Some were set aside, as it broke up (9 starts); it bonded to a spectator (4 starts). Another learned potential relaxed the lowest again. DFT relaxed 5 of the proposed structures.", "reaction": "SiH4(g) → SiH3* + 0.5 H2(g)", "its_energy_eV": {"covered": {"rev-vdW-DF2": -1.3, "r²SCAN+rVV10": -1.46, "optB88-vdW": -1.05, "RPBE": -0.69, "range": "0.77 eV, 68% of their mean size (0.41 eV without RPBE)", "signs": "agree"}, "clean": {"rev-vdW-DF2": -2.11, "r²SCAN+rVV10": -2.36, "optB88-vdW": -1.95, "RPBE": -1.61}}, "rise_from_the_clean_face_eV": {"rev-vdW-DF2": 0.81, "r²SCAN+rVV10": 0.91, "optB88-vdW": 0.91, "RPBE": 0.92, "range": "0.11 eV, 12% of their mean size (0.10 eV without RPBE)", "signs": "agree"}, "in_rev-vdW-DF2": {"bonded": "Si to 3 Mo; H to 1 Mo (×2)", "bonded_on_the_clean_face": "Si to 3 Mo; H to 1 Mo (×2)", "bonds_to_the_slab_Å": {"Si1–Mo(s)": [2.52, 2.56, 2.57], "H3–Mo(s)": [1.88], "H4–Mo(s)": [1.86]}, "own_bonds_Å": {"Si1–H2": 1.49, "Si1–H3": 1.67, "Si1–H4": 1.72}, "bader_charge_e": -0.4, "bader_charges_e": {"Si1": 1.26, "H2": -0.59, "H3": -0.56, "H4": -0.51}, "work_function_eV": {"the_layer_alone": 5.43, "with_it": 5.46}, "wavenumbers_cm-1": "181 204 324 425 490 563 579 1006 1244 1412 1426 2152", "to_the_nearest_spectators_Å": ["H4–O(l) 3.40", "Si1–O(l) 3.43", "H3–O(l) 3.46"], "structure_Å": "Si1 0.00 0.00 1.70; H2 0.17 0.05 3.18; H3 -0.62 -1.55 1.62; H4 -1.50 0.83 1.64; Mo(s) -1.39 1.01 -0.21; Mo(s) -0.48 -1.60 -0.26; Mo(s) 1.34 1.01 -0.18; O(l) -4.43 -0.77 1.01; O(l) 2.78 1.91 1.05; O(l) -3.51 -3.35 1.01"}, "doubts": ["Some of these results are doubtful; see the notes after them."], "notes_on_the_results": {"doubts": ["In rev-vdW-DF2 1 of 5 starts of SiH3* didn't stay as they were. The lowest of those became SiH2* + H*, 0.15 eV above the given state, which may be short-lived."]}, "run_times": ["a search for a fragment's layers with the learned potential PET-MAD (89 atoms): 1,288 s on 16 vCPUs (AMD EPYC).", "anneals by molecular dynamics, and relaxations with a learned potential, and not DFT (73 atoms): 126 s on one shared H100.", "relaxations with a learned potential, and not DFT, 2 runs (73 to 77 atoms): 1 s each on one shared H100.", "rev-vdW-DF2 relaxation of a slab in our DFT code, 10 runs (73 to 77 atoms): 36 to 122 s each on 16 vCPUs (AMD EPYC, Intel Xeon).", "rev-vdW-DF2 single point on a slab in our DFT code, with a search for lower electronic states, 3 runs (73 to 77 atoms): 18 to 258 s each on 16 vCPUs (AMD EPYC).", "a search for a fragment's poses with the learned potential PET-MAD (68 atoms): 80 s on 16 vCPUs (AMD EPYC).", "a search for a fragment's poses among spectators with the learned potential PET-MAD (77 atoms): 117 s on 16 vCPUs (AMD EPYC).", "r²SCAN+rVV10 single point on a slab in our DFT code, with a search for lower electronic states, 2 runs (73 to 77 atoms): 95 to 138 s each on 16 vCPUs (AMD EPYC).", "optB88-vdW single point on a slab in our DFT code, with a search for lower electronic states, 2 runs (73 to 77 atoms): 36 to 54 s each on 16 vCPUs (AMD EPYC, Intel Xeon).", "RPBE single point on a slab in our DFT code, with a search for lower electronic states, 2 runs (73 to 77 atoms): 32 s each on 16 vCPUs (AMD EPYC).", "rev-vdW-DF2 force constants of an adsorbate by finite differences in our DFT code (77 atoms): 285 s on 16 vCPUs (AMD EPYC)."]}